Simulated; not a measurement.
{"formula": "Y3BiO3", "space_group": "C2/m", "property": "point defect", "of": {"defect": "Te on Bi's site"}, "method": {"name": "r²SCAN supercell at one k-point, searched from several starting structures in PBEsol, corrected for its size, and set against HSE06's band edges", "program": "VASP 6.6.1, with our DFT code for the band edges and the permittivity, and pydefect 0.10.1 for the correction"}, "notes": ["Charges from +1 to −1 were calculated, in a supercell of 70 atoms whose images lie 11.7 Å apart. There, at one mean-value k-point, away from Γ, VASP relaxed eleven defect structures with PBEsol, and then, with r²SCAN, the best at each charge that the defect held. A relaxation stops, often at its first step in the second functional, once it is predicted to gain under 4 meV more in the first or 8 meV in the second, and that gain is counted. One that runs out of steps may have up to 50 meV left. The size correction (after Kumagai and Oba) uses a static permittivity of 21 to 29 by axis.", "Only the nearest neighbours are listed, so longer bonds may be left out."], "caution": "Some of these results are doubtful; see the notes after them.", "values": {"host_band_gap_eV": 0.71, "stable_charges": [1, -1], "transition_levels": [{"charges": "+1/-1", "above_valence_band_eV": 0.28, "below_conduction_band_eV": 0.43}], "formation_energy_with_fermi_level_at_valence_band_top_eV": {"+1": -0.03, "0": 0.53, "-1": 0.53}, "formation_energy_with_fermi_level_in_mid_gap_eV": 0.17, "growth_for_these_energies": {"favours_the_defect": "most", "chemical_potentials_from_elements_at_0_K_eV": {"Te": -3.32, "Bi": -2.17}, "in_equilibrium_with": ["the phases into which the crystal would decompose, in its place", "solid YBi from the Materials Project", "solid Y₂O₃ from the Materials Project", "solid Y₅Bi₃ from the Materials Project", "solid Y₂O₂Te from the Materials Project"]}, "capture_of_a_carrier": {"charge_before": 0, "captures": "hole", "zero_phonon_line_eV": 0.55, "relaxation_energy_eV": 0.17, "mean_phonon_energy_meV": null, "huang_rhys_factor": null, "classical_barrier_to_nonradiative_capture_eV": null, "emission_peak_if_radiative_eV": 0.38, "emission_width_at_300_K_eV": 0.22}}, "structure": {"cell": {"a": 13.114, "b": 3.897, "c": 11.737, "beta": 118.43}, "sites": [["Y", "4i", 0.1221, 0, 0.4403], ["Y", "4i", 0.1291, 0, 0.9038], ["Y", "4i", 0.3459, 0, 0.795], ["Bi", "4i", 0.3815, 0, 0.3197], ["O", "4i", 0.0623, 0, 0.1911], ["O", "4i", 0.3108, 0, 0.5922], ["O", "4i", 0.3374, 0, 0.9857]], "relaxed_in": "r²SCAN", "starting_structure": "a guess, made by putting other elements into another crystal's structure, and relaxing or resizing it with learned potentials"}, "ground_state": {"method": "r²SCAN", "program": "our DFT code", "energy_above_hull_meV_per_atom": 36, "magnetic_order": "none"}, "notes_on_the_results": {"notes": ["Aligned by the mean electrostatic potential, HSE06's valence-band top lies 0.10 eV below r²SCAN's, and its conduction-band bottom 0.16 eV above r²SCAN's, whose gap is 0.45 eV with the supercell's settings. These values leave out spin–orbit coupling, which hardly changes the ground state's gap. Unless it is said below, a deep level stays put while those edges move, so its depth changes by that edge's shift.", "The level (+1/−1) takes more than one electron at once (negative U), and there the charge 0 lies 0.28 eV higher.", "At a charge of +1, it has 8 Y at 3.18 to 3.57 Å, 10 O at 3.58 to 3.83 Å and 3 Bi at 3.87 to 3.93 Å, where Bi had 8 Y at 3.22 to 3.44 Å, 10 O at 3.66 to 3.89 Å and 3 Bi at 3.89 Å. At a charge of −1, it has 8 Y at 3.15 to 3.54 Å, 10 O at 3.56 to 3.82 Å and 3 Bi at 3.85 to 3.94 Å, where Bi had 8 Y at 3.22 to 3.44 Å, 10 O at 3.66 to 3.89 Å and 3 Bi at 3.89 Å.", "These energies put the crystal 36 meV per atom above its competing phases of other formulas, so it is taken as level with them, which narrows the chemical potentials' range or fixes them.", "At a charge of 0 the defect can capture a hole from the valence-band top, which frees 0.55 eV. The atoms then move, by 1.7 amu^½ Å in mass-weighted distance, and give 0.17 eV to phonons, so the emission peaks at 0.38 eV. Of that relaxation, 0.11 eV is the correction for the cell's size, mostly for the ions' polarisation beyond it. The motion and its forces are only those within the cell. They relax too little within the cell for the phonons' energy to be told from noise, but by a classical estimate the band is 0.22 eV wide at half its height at 300 K. As it came, that energy is 30 meV, for a Huang–Rhys factor of 5.7, which is only for information. The two states' parabolas cross 0.21 eV up, which is the classical barrier to capture without light. Any error in HSE06's gap passes into these energies. This capture is at the level (+1/0), 0.55 eV above the valence-band top and 0.16 eV below the conduction-band bottom. That isn't among the levels above, since the state at a charge of 0 misses being stable by 0.28 eV where it comes nearest. In that state, with one unpaired electron and 49% of the atoms' spin on four Y, it has 8 Y at 3.20 to 3.51 Å, 10 O at 3.61 to 3.82 Å and 3 Bi at 3.88 to 3.93 Å, where Bi had 8 Y at 3.22 to 3.44 Å, 10 O at 3.66 to 3.89 Å and 3 Bi at 3.89 Å. With so little relaxation the barrier can't be told from noise either. In our tests in GaN, this method's emission peaks were 0.15 to 0.9 eV too low.", "Not every starting structure settled in the search for a distortion that traps a hole at a charge of −1, so a lower state at a charge of 0 may have been missed. At a charge of −1 the extra electrons spread widely from each of the search's usual starting structures that settled in PBEsol, whose conduction band lies too low. So four distorted starting structures were relaxed again at a k-point where that band lies 0.15 eV higher. The lowest structure that kept those electrons localised was relaxed in r²SCAN at the usual k-point, and kept them there too.", "O₂ is taken as no richer than at 1000 K and 1 bar, and all else is at 0 K. With the Fermi level less than 0.03 eV above the valence-band top, or less than 0.18 eV below the conduction-band bottom, its energy is below zero, so it would form until it had pushed the Fermi level back.", "The remaining notes are on the crystal's structure and ground state.", "In r²SCAN, a gap as narrow as this crystal's is often half the real one, or less."], "on_the_method": {"known_error": "Twenty donors' levels were 0.15 eV from measured ones on average, but the seven deeper than 0.1 eV were 0.4 off and the worst 1.4; formation energies were 0.5 eV off for Schottky and Frenkel pairs, nearly all in halides, and a like calculation of neutral oxygen vacancies was 0.8 eV off."}}, "run_times": {"this_property": ["Our DFT code, r²SCAN single point (14 atoms, 36 k-points): 9 s on 4 vCPUs (AMD EPYC).", "Our DFT code, HSE06 single point with band energies, 2 runs (14 atoms, 81 k-points): 3.1 min (bands at 3 k-points) and 4.1 min (bands at 1 k-point) on 16 vCPUs (AMD EPYC).", "Our DFT code, r²SCAN single point with band energies (14 atoms, 100 k-points, bands at 4 k-points): 19 s on 4 vCPUs (AMD EPYC).", "Our DFT code, r²SCAN DFPT Γ-point phonons, permittivity and Born charges with their ground state (14 atoms, 108 k-points, 192-point k-mesh for the density and further k-points of its own for the field's response): 4.4 min on 16 vCPUs (AMD EPYC).", "pydefect, finite-size charge corrections, 13 runs: 2 s each on 4 vCPUs, summing to 26 s.", "Its runs, timed or not, include those on the perfect crystal, and any on an element, but not those behind its hull of competing phases."]}}